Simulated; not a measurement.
{"formula": "Fr2PuO5", "space_group": "P4/mmm", "property": "spin–orbit splittings at the band edges", "method": {"name": "r²SCAN with spin–orbit coupling", "program": "dft", "known_error": "In our tests on 11 semiconductors with no atom heavier than tellurium, r²SCAN's split-off energies were typically 5% under the measured ones (in Carrier and Wei, arXiv:cond-mat/0403409), while its gaps are usually too narrow, and its spin splittings have had only one test against measurement (Sakano et al., arXiv:1205.3005)."}, "notes": ["The bands, and so the gap, were made self-consistent with spin–orbit coupling, with no atom moved.", "The remaining notes are on the crystal's structure and ground state.", "Nearly all the compounds of Fr from which the hull is built are copies of like elements' compounds, so a missing competing phase is likelier than usual.", "Where empty 5f levels set the gap, that in r²SCAN+rVV10 can be far narrower than a hybrid functional's, and we haven't tested it against measurement.", "With spin–orbit coupling a gap in r²SCAN+rVV10 is usually too narrow, so it needn't be nearer the real one than the gap without."], "values": {"r²SCAN_gap_without_the_coupling_eV": 0.43, "r²SCAN_gap_with_the_coupling_eV": 0.0}, "structure": {"cell": {"a": 6.739, "c": 4.324}, "sites": [["Fr", "2e", 0, 0.5, 0.5], ["Pu", "1a", 0, 0, 0], ["O", "1b", 0, 0, 0.5], ["O", "4j", 0.1959, 0.1959, 0]], "relaxed_in": "r²SCAN+rVV10", "starting_structure": "a guess, made by putting other elements into another crystal's structure, with its cell estimated from like compounds, by learned potentials and a fit to DFT's volumes"}, "ground_state": {"method": "r²SCAN+rVV10", "program": "dft", "energy_above_hull_meV_per_atom": 87, "magnetic_order": "none"}, "notes_on_the_results": {"notes": ["With the coupling any gap is under 0.05 eV in this functional, so there are no band edges to tell of.", "HSE06 with the coupling keeps a gap, of 1.52 eV.", "The remaining notes are on the crystal's structure and ground state.", "Spin–orbit coupling takes the ground state's density of states at the Fermi level from 0.00 to 0.73 per eV per atom."]}, "run_times": {"this_property": ["r²SCAN single point, 2 runs (8 atoms): 7 s (48 k-points) and 19 s (192 k-points) on 4 vCPUs (Intel Xeon).", "r²SCAN single point with band energies, 2 runs (8 atoms, 175 k-points): 12 s (bands at 7 k-points) and 26 s (bands at 74 k-points) on 4 vCPUs (Intel Xeon).", "r²SCAN+SOC single point with band energies (8 atoms, 72 k-points, with a search for the band edges over many further k-points): 60 s on 16 vCPUs (Intel Xeon).", "Together these used 20 vCPU-minutes."]}}